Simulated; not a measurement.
{"formula": "Sr3RhSb2", "space_group": "Pnma", "property": "Bader charges", "method": {"name": "r²SCAN+rVV10, with Bader's analysis of the density", "program": "our DFT code", "known_error": "In our tests on over 100 crystals, our DFT code's and VASP's mean charges of an element differed by 0.01 e in the median, and by about 0.3 e at most, in perchlorates, where our DFT code's match a calculation with all the electrons."}, "notes": ["Sites are numbered by element in the order of the structure's list, and are given only where an element's atoms differ by 0.05 e or more.", "A Bader charge is not an oxidation state: in a salt it's usually smaller, and in an alloy it also counts how the atoms share the space.", "Our own script averages the atoms' charges, and gives any maximum of the density on a bond between two like atoms of a non-metal or metalloid to those atoms.", "Electrons between the atoms, as in an electride, count as an atom's unless the density has a maximum there.", "The values leave out spin–orbit coupling."], "values": {"mean_charges_e": {"Sr": 1.35, "Rh": -1.08, "Sb": -1.48}, "charges_of_unlike_sites_e": {"Sb1": -1.66, "Sb2": -1.3}, "mean_basin_volumes_Å3": {"Sr": 21.7, "Rh": 28.6, "Sb": 46.7}}, "structure": {"cell": {"a": 12.836, "b": 4.524, "c": 12.882}, "sites": [["Sr", "4c", 0.0571, 0.25, 0.1237], ["Sr", "4c", 0.2224, 0.25, 0.7936], ["Sr", "4c", 0.3859, 0.25, 0.048], ["Rh", "4c", 0.1272, 0.25, 0.364], ["Sb", "4c", 0.3002, 0.25, 0.4859], ["Sb", "4c", 0.4801, 0.25, 0.8093]], "relaxed_in": "r²SCAN+rVV10", "starting_structure": "a calculated one from the Alexandria database"}, "ground_state": {"method": "r²SCAN+rVV10", "program": "our DFT code", "energy_above_hull_meV_per_atom": 54, "magnetic_order": "none"}, "run_times": {"this_property": ["Our DFT code, r²SCAN+rVV10 single point with Bader charges (24 atoms, 126 k-points): 75 s on 16 vCPUs (Intel Xeon)."]}}